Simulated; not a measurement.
{"formula": "SnVO2", "space_group": "C2/m", "property": "shifts of the vibrations at Γ with pressure", "method": {"name": "harmonic modes at Γ, from force constants by displacements in r²SCAN+U, in cells with 2% less and more volume, with the shape and atoms relaxed, in the same magnetic order", "program": "The DFT code, with our own scripts for the modes and their slopes", "known_error": "In our only test on a metal, Sb, the slope was nearly twice the measured one, while in 14 insulators without moments, half of 62 measured slopes, all under 10 cm⁻¹ per GPa, were met within 0.4."}, "notes": ["A Grüneisen parameter is −d ln ν/d ln V, and a slope is that times the frequency over the bulk modulus, both at zero pressure and 0 K.", "In our tests, two codes' Grüneisen parameters differed by up to 0.15 for lines above 170 cm⁻¹, and mostly by up to 0.4 for those from 90 to 150, and none under 90 was compared. For a line near 90 cm⁻¹ that pressure softens fast, they were −5.9 and −4.4.", "In our tests on 20 non-magnetic metals in r²SCAN, 1.5 times the k-points along each axis changed the highest line's Grüneisen parameter by 3% or less in 18, and by 10 and 14% in the other two.", "The cell's angles change too, so the axes' changes needn't add up to the volume's.", "The k-points can move a metal's low modes far: in our tests a denser mesh raised one by half in one metal, and made a large imaginary one real in another.", "The values leave out spin–orbit coupling.", "The remaining notes are on the crystal's structure and ground state.", "r²SCAN+U can choose the wrong magnetic order, or give one to a crystal that really has none.", "With a U, an order of the d orbitals can distort a crystal far more than it really does."], "caution": "Some of these results are doubtful; see the notes after them.", "values": {"highest_mode_slope_cm-1_per_GPa": 4.3, "highest_mode_gruneisen_parameter": 1.03, "least_gruneisen_parameter_of_modes_from_50_cm-1": -2.1, "modes": [{"frequency_cm-1": 62, "symmetry": "Bu", "allowed_in": "infrared", "gruneisen_parameter": -2.1, "slope_cm-1_per_GPa": -1.0, "kinetic_energy_and_motion": "Sn 41%, V 38%, O 21%"}, {"frequency_cm-1": 66, "symmetry": "Au", "allowed_in": "infrared", "gruneisen_parameter": -1.8, "slope_cm-1_per_GPa": -0.9, "kinetic_energy_and_motion": "Sn 41%, V 38%, O 21%"}, {"frequency_cm-1": 161, "symmetry": "Bu", "allowed_in": "infrared", "gruneisen_parameter": 6.7, "slope_cm-1_per_GPa": 7.9, "kinetic_energy_and_motion": "O 40%, Sn 39%, V 21%"}, {"frequency_cm-1": 372, "symmetry": "Au", "allowed_in": "infrared", "gruneisen_parameter": 2.1, "slope_cm-1_per_GPa": 5.7, "kinetic_energy_and_motion": "O 63%, V 37%; stretches V–O"}, {"frequency_cm-1": 396, "symmetry": "Bg", "allowed_in": "Raman", "gruneisen_parameter": 0.99, "slope_cm-1_per_GPa": 2.9, "kinetic_energy_and_motion": "O 100%; stretches V–O"}, {"frequency_cm-1": 410, "symmetry": "Ag", "allowed_in": "Raman", "gruneisen_parameter": 0.98, "slope_cm-1_per_GPa": 3.0, "kinetic_energy_and_motion": "O 100%; stretches V–O"}, {"frequency_cm-1": 422, "symmetry": "Bu", "allowed_in": "infrared", "gruneisen_parameter": 1.47, "slope_cm-1_per_GPa": 4.5, "kinetic_energy_and_motion": "O 50%, V 49%; stretches V–O"}, {"frequency_cm-1": 441, "symmetry": "Bu", "allowed_in": "infrared", "gruneisen_parameter": 1.59, "slope_cm-1_per_GPa": 5.1, "kinetic_energy_and_motion": "O 58%, V 42%; stretches V–O"}, {"frequency_cm-1": 568, "symmetry": "Ag", "allowed_in": "Raman", "gruneisen_parameter": 1.03, "slope_cm-1_per_GPa": 4.3, "kinetic_energy_and_motion": "O 100%"}], "bulk_modulus_GPa": 137, "percent_change_of_axes_for_1_percent_of_volume": {"a": 0.42, "b": 0.31, "c": 0.26}}, "structure": {"cell": {"a": 5.449, "b": 3.032, "c": 6.816, "beta": 104.53}, "sites": [["Sn", "2a", 0, 0, 0], ["V", "2d", 0, 0.5, 0.5], ["O", "4i", 0.1125, 0, 0.347]], "relaxed_in": "r²SCAN+U (U = 1 eV on V)", "starting_structure": "a calculated one from the Alexandria database"}, "ground_state": {"method": "r²SCAN+U", "program": "dft", "energy_above_hull_meV_per_atom": 111, "magnetic_order": "antiferromagnetic", "kind_of_order_is_decided_in_this_method": false}, "notes_on_the_results": {"notes": ["If it's really a metal, free electrons largely hide the infrared lines.", "A separate calculation of its harmonic spectrum, by frozen waves, found no imaginary mode at its own wavevectors.", "The remaining notes are on the crystal's structure and ground state.", "The crystal's relaxation began in space group R-3m with 4 atoms in the primitive cell, and didn't keep that symmetry.", "The magnetic order is undecided, since the lowest states are too close to rank with confidence.", "The crystal comes out as a metal with its U, which suits insulators: a U favours moments, and an order of charges or orbitals that would open a gap can be missed."]}, "run_times": {"this_property": ["r²SCAN+U relaxation in a fixed cell, 9 runs (8 atoms, 864 k-points, spin-polarised): from 20 s (1 step) to 47 s (4 steps) on 16 vCPUs (AMD EPYC), summing to 4.3 min.", "r²SCAN+U finite-difference Γ-point phonons with their ground state, 3 runs (8 atoms, 864 k-points, spin-polarised): 13 to 17 min each on 16 vCPUs (AMD EPYC), summing to 47 min.", "Together these used 14 vCPU-hours."]}}